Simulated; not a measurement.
{"formula": "In3GaF6", "space_group": "Fm-3m", "property": "band gap under pressure", "method": {"name": "r²SCAN, from cells of slightly less and more volume with the shape and atoms relaxed, at 0 K", "program": "dft", "known_error": "In our tests of r²SCAN on nine mostly stiff crystals without moments, the gap's dE/d ln V was on average 1.0 eV from the measured one and its dE/dP 7 meV per GPa, though a soft crystal's error per GPa can be many times that."}, "notes": ["The remaining notes are on the crystal's structure and ground state.", "The gap of a halide in r²SCAN is typically 25 to 35% too narrow, by our tests."], "caution": "Some of these results are doubtful; see the notes after them.", "structure": {"cell": {"a": 8.901}, "sites": [["In", "4a", 0, 0, 0], ["In", "8c", 0.25, 0.25, 0.25], ["Ga", "4b", 0.5, 0.5, 0.5], ["F", "24e", 0.287, 0, 0]], "relaxed_in": "r²SCAN", "starting_structure": "a calculated one from the Open Quantum Materials Database"}, "values": {"gap_slope_with_pressure_meV_per_GPa": -99.1, "gap_slope_with_log_volume_eV": 4.45, "least_direct_gap_slope_with_log_volume_eV": 4.45, "hydrostatic_bulk_modulus_GPa": 44.9}, "ground_state": {"method": "r²SCAN", "program": "dft", "energy_above_hull_meV_per_atom": 102, "band_gap_eV": 2.32, "magnetic_order": "none"}, "notes_on_the_results": {"notes": ["With 2% less and more volume (steps of 0.02 in ln V), and the shape and atoms relaxed, the pressure changes by +0.95 and −0.85 GPa, which is a bulk modulus of 44.9 GPa.", "The r²SCAN gap changes by −89 meV when squeezed and by +89 meV when stretched, so dE/d ln V is 4.45 eV and dE/dP is −99.1 meV per GPa.", "The gap stays direct, so the least direct gap has nearly the same slope.", "Its elastic constants didn't settle whether the structure is mechanically stable, and these results are for it with its symmetry kept."]}, "run_times": {"this_property": ["r²SCAN relaxation in a fixed cell, 3 runs (10 atoms, 6×6×6 k-mesh): from 10 s (1 step) to 14 s (3 steps) on 4 vCPUs (Intel Xeon), summing to 38 s.", "r²SCAN single point with band energies, 3 runs (10 atoms, 4×4×4 k-mesh, bands at 23 k-points): 7 to 13 s each on 4 vCPUs (Intel Xeon), summing to 27 s.", "Together these used 4.3 vCPU-minutes."]}}